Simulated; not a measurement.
{"material": "amorphous SiO₂/largely crystalline HfO₂ with an oxide layer of 50% Po and 50% Th", "family": "dipole layers between amorphous silica and largely crystalline hafnia", "design": {"dopant": "Th", "codopant": "Po", "share": 50}, "added_cations_1e14_per_cm2": {"Po": 3.63, "Th": 3.63}, "method": "Learned potentials made this structure. NEP89 quenched the two films, and PET-MAD relaxed them, and then, with every mass set to 25 u, melted the middle of the stack at 5000 K, held it at 3200 K for 4.5 ps, cooled it to 1400 K in 9 ps and then to 100 K, and relaxed it. r²SCAN at 500 eV (PAW, Γ point, dipole correction) then relaxed it for up to 12 steps, towards 0.12 eV/Å. Atoms tagged 0 stayed where the potentials put them, and those tagged 2 moved as one body. The undoped stacks' and crystalline oxides' values were calculated beforehand in the DFT code, with the same PAW files. A threshold shift is the vacuum step of a blank, which is the same stack with a layer of HfO₂, less this stack's.", "check_against_measurements": "This method missed its check: for six elements, differences between mean shifts were 0.32 V off, where 0.25 was allowed and predicting no change gives 0.44. That supports a large change's direction, and not its size. The other quantities are unchecked. No measured shift was compared for Po. No measured shift was compared for Th.", "limits": "There is no silicon channel, gate metal or fixed charge, and the layer was put at the interface by hand. The potentials have no explicit long-range electrostatics. PET-MAD's energies favour large dipoles more than r²SCAN's do, so it probably exaggerates differences between layers. The slab's free faces can set its gap. The melt's height is fixed by an assumed volume for each oxide, which the added thickness mostly repeats.", "note": "This is one small glass. Its step scatters from glass to glass by 0.6 to 1.2 V, depending on the layer, so only the mean of many is a prediction. A state's shares are as the DFT code divides it among the atoms, and another division would give other shares.", "zero_of_the_shifts": "The blank only adds HfO₂ to HfO₂, which should shift nothing, yet its vacuum step lies 0.26 ± 0.05 V from that of the stack with no layer, for an unknown cause. So the zero of these shifts is unsure by about that much, and those from the blank were mostly more negative than the measured ones.", "threshold_shift_of_all_cells_V": {"mean": -0.834, "standard_error": 0.07, "cells": 127, "mean_from_the_stack_with_no_layer": -0.569}, "r2SCAN": {"vacuum_step_hafnia_less_silica_eV": -1.219, "slab_gap_eV": 3.434, "highest_filled_state_shares": {"Si": 0.02, "O": 0.95, "Hf": 0.01, "Th": 0.02, "Po": 0.0}, "lowest_empty_state_shares": {"Si": 0.0, "O": 0.47, "Hf": 0.06, "Th": 0.04, "Po": 0.43}, "threshold_shift_V": 0.368, "largest_force_left_eV_per_angstrom": 0.065, "dopants": {"Po": {"effective_coordination_number": 3.82, "oxygen_bond_angstrom": 2.077, "share_of_its_oxygens_on_Si": 0.12, "share_of_its_oxygens_on_Hf": 0.76}, "Th": {"effective_coordination_number": 6.45, "oxygen_bond_angstrom": 2.381, "share_of_its_oxygens_on_Si": 0.12, "share_of_its_oxygens_on_Hf": 0.79}}, "Si_O_Si_bridges": 42, "oxygens_on_one_Si": 12, "O_O_bonds": 0}, "structure_from_the_learned_potentials": {"cell_angstrom": [10.5, 10.5, 30.0], "elements": "Si O Si O O O O O O Si O O O O Si Si O Si O Si O O O O Si O Si Si O O Si O O Si Si Si O O O Si O Si O O O Si Si Si Si O O O O O O O O O O O Si Si O O Si O O Si O O O O O O O Hf Hf O O Hf O O O Hf O O Hf O Hf O O Hf O Hf O O Hf Hf O O Hf O O Hf O O O O Hf Hf Hf O O O O O Hf O Hf O O O O O O O O Hf Hf O O O Hf Hf Hf O O O O O O Hf Hf O O O Th O O O Th Po O Po O O O Th Po Th Po O O O O O O O", "tags": "000101000011010100011110011110011111011001010010000110010001110111100011112121111121212121212111112212112121222211122122222112111221221212221222111111111111111111111111", "positions_angstrom": [[9.522, 5.212, 6.62], [1.116, 10.161, 7.83], [8.882, 2.516, 6.613], [1.923, 9.81, 12.058], [2.77, 6.05, 5.787], [8.174, 9.444, 15.437], [8.828, 3.955, 5.836], [6.67, 3.954, 9.186], [2.35, 8.626, 5.905], [1.227, 9.735, 6.24], [1.431, 3.059, 17.155], [7.219, 5.838, 12.088], [7.623, 1.512, 6.346], [4.482, 8.231, 10.299], [9.323, 7.994, 6.559], [3.365, 4.422, 9.343], [2.025, 3.406, 5.525], [4.542, 7.228, 9.07], [2.175, 1.933, 7.575], [3.016, 0.178, 11.218], [5.946, 2.39, 11.135], [0.843, 1.806, 9.823], [2.746, 1.768, 11.642], [5.944, 7.46, 8.251], [6.15, 8.318, 6.871], [4.526, 10.322, 11.679], [8.718, 5.594, 11.479], [10.026, 7.92, 9.812], [2.83, 0.179, 9.614], [8.635, 5.38, 7.987], [1.447, 2.0, 6.118], [6.786, 9.498, 10.461], [6.835, 0.19, 13.512], [6.361, 6.72, 13.185], [10.069, 3.726, 13.304], [1.538, 2.713, 10.998], [1.71, 0.561, 5.397], [4.217, 3.082, 9.484], [5.87, 8.115, 12.514], [3.375, 7.465, 6.355], [9.518, 6.581, 5.777], [6.824, 10.255, 15.06], [7.717, 8.217, 6.452], [4.24, 5.741, 9.719], [3.365, 7.484, 7.981], [2.111, 4.739, 6.501], [1.266, 8.267, 12.456], [8.258, 4.146, 8.962], [6.875, 0.624, 7.512], [3.033, 4.495, 7.796], [9.944, 7.774, 8.065], [5.971, 3.046, 13.627], [0.607, 3.045, 12.245], [5.924, 9.937, 6.964], [8.842, 2.826, 8.211], [9.468, 9.386, 10.167], [4.935, 7.755, 5.9], [0.576, 4.932, 6.999], [10.242, 9.147, 5.871], [0.827, 7.796, 10.856], [8.146, 10.284, 9.999], [5.761, 2.687, 9.578], [5.98, 1.523, 8.504], [9.029, 6.821, 10.481], [5.477, 9.053, 11.277], [8.808, 4.297, 10.482], [7.1, 6.984, 14.544], [1.67, 0.915, 8.728], [10.326, 1.927, 6.241], [8.086, 10.448, 8.357], [2.126, 4.116, 10.374], [2.362, 7.363, 13.219], [8.73, 3.604, 20.458], [4.986, 5.867, 13.54], [1.501, 4.717, 24.598], [3.21, 7.676, 20.419], [8.506, 6.162, 23.068], [8.782, 2.774, 13.394], [3.359, 1.452, 16.0], [10.318, 7.621, 20.484], [5.222, 6.623, 16.693], [8.987, 9.058, 20.198], [6.75, 2.327, 22.592], [10.277, 2.223, 20.479], [1.495, 2.274, 24.535], [1.512, 8.719, 19.816], [3.25, 3.57, 24.174], [1.226, 3.532, 20.123], [6.751, 3.577, 24.179], [1.47, 1.11, 20.957], [5.004, 9.968, 24.595], [3.116, 2.322, 20.315], [10.248, 7.569, 22.577], [5.032, 5.241, 18.29], [8.486, 1.084, 20.899], [1.551, 6.393, 20.938], [7.294, 1.814, 12.538], [8.54, 10.353, 18.802], [6.754, 10.296, 22.781], [8.507, 9.974, 24.593], [6.873, 2.422, 20.416], [3.254, 5.041, 22.783], [3.194, 3.647, 14.09], [7.006, 7.651, 16.458], [10.251, 10.296, 22.771], [8.938, 7.091, 16.384], [3.249, 2.32, 22.587], [8.258, 1.087, 10.913], [5.004, 0.911, 23.073], [10.254, 8.823, 24.161], [1.502, 0.908, 23.06], [10.243, 2.323, 22.581], [3.4, 6.542, 18.831], [3.153, 9.609, 14.563], [8.527, 6.368, 20.927], [8.502, 2.281, 24.544], [5.004, 6.159, 23.071], [6.893, 6.52, 18.587], [3.256, 8.822, 24.165], [6.764, 7.575, 22.586], [3.258, 7.568, 22.582], [3.256, 10.292, 22.774], [4.998, 4.72, 24.603], [5.008, 1.682, 20.876], [9.509, 4.187, 17.771], [1.504, 7.526, 24.53], [6.936, 1.225, 18.829], [9.984, 8.517, 15.587], [8.4, 5.159, 19.241], [8.514, 7.531, 24.543], [6.753, 5.047, 22.789], [0.699, 0.442, 15.723], [8.502, 0.915, 23.066], [1.503, 6.154, 23.064], [3.229, 3.562, 16.067], [4.997, 2.277, 24.548], [0.077, 8.533, 13.563], [5.009, 7.527, 24.541], [8.504, 4.725, 24.599], [10.253, 5.041, 22.779], [5.078, 6.493, 20.877], [6.759, 8.824, 24.171], [10.25, 3.571, 24.17], [1.505, 9.968, 24.585], [4.73, 9.004, 20.016], [2.605, 5.426, 16.516], [3.346, 7.573, 15.437], [4.932, 3.805, 16.926], [9.707, 5.216, 12.719], [10.128, 6.363, 18.969], [1.581, 10.053, 17.9], [4.574, 4.026, 12.668], [9.854, 9.506, 17.532], [10.052, 2.649, 16.532], [3.202, 1.065, 18.784], [3.536, 9.193, 17.332], [5.693, 9.161, 15.613], [5.126, 0.272, 17.578], [6.515, 7.93, 20.267], [1.534, 5.142, 18.586], [2.222, 0.814, 14.392], [6.506, 4.138, 19.348], [1.343, 8.162, 16.357], [6.606, 1.005, 16.055], [6.966, 9.165, 18.097], [10.053, 1.367, 18.618], [3.597, 3.98, 19.248], [0.249, 3.719, 14.795]]}, "structure_after_r2SCAN": {"cell_angstrom": [10.5, 10.5, 30.0], "elements": "Si O Si O O O O O O Si O O O O Si Si O Si O Si O O O O Si O Si Si O O Si O O Si Si Si O O O Si O Si O O O Si Si Si Si O O O O O O O O O O O Si Si O O Si O O Si O O O O O O O Hf Hf O O Hf O O O Hf O O Hf O Hf O O Hf O Hf O O Hf Hf O O Hf O O Hf O O O O Hf Hf Hf O O O O O Hf O Hf O O O O O O O O Hf Hf O O O Hf Hf Hf O O O O O O Hf Hf O O O Th O O O Th Po O Po O O O Th Po Th Po O O O O O O O", "tags": "000101000011010100011110011110011111011001010010000110010001110111100011112121111121212121212111112212112121222211122122222112111221221212221222111111111111111111111111", "positions_angstrom": [[9.522, 5.212, 6.62], [1.116, 10.161, 7.83], [8.882, 2.516, 6.613], [1.971, 9.884, 11.893], [2.77, 6.05, 5.787], [8.37, 9.534, 15.148], [8.828, 3.955, 5.836], [6.67, 3.954, 9.186], [2.35, 8.626, 5.905], [1.227, 9.735, 6.24], [1.707, 3.238, 16.898], [7.212, 5.888, 11.932], [7.623, 1.512, 6.346], [4.536, 8.255, 10.283], [9.323, 7.994, 6.559], [3.382, 4.441, 9.327], [2.025, 3.406, 5.525], [4.542, 7.228, 9.07], [2.175, 1.933, 7.575], [3.094, 0.231, 11.106], [5.975, 2.371, 11.12], [0.85, 1.8, 9.82], [2.821, 1.822, 11.526], [5.944, 7.46, 8.251], [6.15, 8.318, 6.871], [4.59, 10.391, 11.595], [8.741, 5.66, 11.397], [10.08, 7.967, 9.763], [2.918, 0.224, 9.508], [8.635, 5.38, 7.987], [1.447, 2.0, 6.118], [6.86, 9.539, 10.451], [6.956, 0.278, 13.274], [6.462, 6.793, 13.091], [10.182, 3.869, 13.218], [1.582, 2.746, 10.94], [1.71, 0.561, 5.397], [4.237, 3.111, 9.496], [5.918, 8.202, 12.499], [3.375, 7.465, 6.355], [9.518, 6.581, 5.777], [7.015, 10.366, 14.828], [7.717, 8.217, 6.452], [4.26, 5.751, 9.723], [3.365, 7.484, 7.981], [2.111, 4.739, 6.501], [1.393, 8.331, 12.29], [8.258, 4.146, 8.962], [6.875, 0.624, 7.512], [3.033, 4.495, 7.796], [9.944, 7.774, 8.065], [6.26, 3.32, 13.482], [0.695, 3.115, 12.195], [5.924, 9.937, 6.964], [8.842, 2.826, 8.211], [9.539, 9.432, 10.152], [4.935, 7.755, 5.9], [0.576, 4.932, 6.999], [10.242, 9.147, 5.871], [0.924, 7.821, 10.718], [8.213, 10.323, 9.986], [5.77, 2.681, 9.572], [5.98, 1.523, 8.504], [9.07, 6.88, 10.424], [5.534, 9.113, 11.238], [8.824, 4.314, 10.467], [7.349, 7.014, 14.358], [1.67, 0.915, 8.728], [10.326, 1.927, 6.241], [8.086, 10.448, 8.357], [2.122, 4.157, 10.316], [2.536, 7.472, 13.024], [9.022, 3.916, 20.109], [5.089, 5.96, 13.47], [1.811, 5.05, 24.212], [3.531, 8.0, 20.026], [8.816, 6.495, 22.682], [8.962, 2.843, 13.396], [3.608, 1.59, 15.788], [10.632, 7.958, 20.115], [5.461, 6.823, 16.409], [9.186, 9.323, 19.925], [7.059, 2.66, 22.206], [10.584, 2.562, 20.12], [1.804, 2.607, 24.15], [1.792, 9.055, 19.481], [3.56, 3.903, 23.789], [1.538, 3.86, 19.795], [7.061, 3.91, 23.793], [1.763, 1.427, 20.582], [5.314, 10.301, 24.209], [3.402, 2.618, 19.96], [10.558, 7.902, 22.191], [5.319, 5.483, 17.969], [8.803, 1.389, 20.527], [1.854, 6.723, 20.557], [7.464, 1.949, 12.452], [8.817, 10.636, 18.521], [7.064, 10.63, 22.396], [8.817, 10.307, 24.207], [7.183, 2.724, 20.045], [3.564, 5.374, 22.397], [3.438, 3.628, 13.88], [7.253, 7.814, 16.218], [10.561, 10.629, 22.385], [9.182, 7.234, 16.201], [3.559, 2.652, 22.201], [8.357, 1.18, 10.817], [5.314, 1.244, 22.687], [10.564, 9.156, 23.775], [1.812, 1.241, 22.674], [10.553, 2.656, 22.195], [3.669, 6.821, 18.469], [3.362, 9.802, 14.308], [8.796, 6.691, 20.549], [8.812, 2.614, 24.158], [5.314, 6.492, 22.686], [7.178, 6.778, 18.245], [3.565, 9.155, 23.779], [7.074, 7.908, 22.2], [3.568, 7.901, 22.196], [3.566, 10.626, 22.388], [5.308, 5.053, 24.217], [5.314, 1.989, 20.488], [9.859, 4.448, 17.497], [1.814, 7.859, 24.144], [7.257, 1.51, 18.479], [10.207, 8.651, 15.387], [8.706, 5.465, 18.881], [8.824, 7.864, 24.157], [7.063, 5.38, 22.403], [0.913, 0.697, 15.419], [8.812, 1.248, 22.68], [1.813, 6.487, 22.678], [3.544, 3.699, 15.873], [5.307, 2.61, 24.163], [0.197, 8.577, 13.375], [5.319, 7.86, 24.155], [8.813, 5.058, 24.214], [10.563, 5.374, 22.393], [5.354, 6.785, 20.5], [7.069, 9.157, 23.785], [10.559, 3.904, 23.785], [1.815, 10.301, 24.2], [5.076, 9.319, 19.686], [2.903, 5.585, 16.175], [3.565, 7.753, 15.21], [5.281, 4.039, 16.595], [9.749, 5.324, 12.616], [10.424, 6.687, 18.628], [1.832, 10.376, 17.562], [4.8, 4.166, 12.524], [10.095, 9.753, 17.251], [10.32, 2.882, 16.295], [3.492, 1.337, 18.466], [3.762, 9.421, 17.114], [5.901, 9.286, 15.395], [5.397, 0.421, 17.4], [6.852, 8.194, 19.925], [1.801, 5.451, 18.227], [2.494, 1.013, 14.18], [6.817, 4.412, 18.981], [1.569, 8.34, 16.134], [6.833, 1.138, 15.784], [7.256, 9.395, 17.856], [10.37, 1.609, 18.302], [3.854, 4.231, 18.807], [0.422, 4.032, 14.649]]}, "run_times": ["melt and quench of 2 cells with the learned potential PET-MAD, 64 runs (168 atoms): 4,283 to 6,099 s each on 4 vCPUs (AMD EPYC).", "r²SCAN relaxation, 128 runs (168 atoms): 510 to 3,477 s each on 16 vCPUs (AMD EPYC, Intel Xeon).", "HSE06 single point, 4 runs (168 atoms): 760 to 1,526 s each on 16 vCPUs (AMD EPYC, Intel Xeon)."]}